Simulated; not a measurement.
{"film": "amorphous Ga₂O₃", "defect": "one added H", "method": "Plane-wave PAW DFT in VASP 6.6.1, with the potentials In_d, Ga_d_GW, Zn, O and H, at 450 eV, in a periodic amorphous cell of about 72 metal atoms, made self-consistent at the one k-point (¼, ¼, ¼). Each run begins with a rough one in PBEsol, which in a charged cell gives a BRMIX warning, as it starts from neutral atoms. Every run is a single point at a structure that r²SCAN relaxed in our DFT code, in a cell that a learned potential had quenched. A defect's structure is a minimum from a search about one site. It needn't be the lowest there, nor its charge the stable one. The cell has one defect for about 100 O, and a uniform background cancels any charge. Its O are matched to the perfect film's by the least movement, which also names any vacant site, and a distance from the defect is from the nearest of that site and its H. r²SCAN and LAK are meta-GGAs, and HSE06 is a screened hybrid. A shift is a core electron's binding energy, as XPS sees it, less its element's mean in the perfect cell. An initial-state shift has no hole, and is that of the depth of r²SCAN's 1s level, for the metals too. A shift with the hole comes from the cost in total energy of taking an electron from one atom's O 1s, In 3d, Ga 2p or Zn 2p shell and out of the cell, while the valence electrons relax, without spin, and the atoms and the other core electrons are held. That cost less the 1s level's depth is set against its mean over eight O, or two atoms of that metal, drawn at random from the perfect cell, and the difference is added to the initial-state shift. A defect's cell is aligned with the perfect one on the levels of the half of the atoms that lie furthest from the defect. The atoms described are any hydroxyl's O, the nearest metal to any H on metal and, where electrons are trapped, the nearby metal or pair of metals whose spheres gain most s electrons in r²SCAN. Beside an H, those must also match the metals that hold the electrons in our DFT code. If that leaves no O or no metal, the most changed one is added, which is that within 4 Å whose 1s level the defect moves most, up or down. In, Ga and Zn count as bonded to O within 2.65, 2.35 and 2.5 Å, and to H within 2.45, 2.2 and 2.25, and H to O within 1.3.", "film's_making": "The film is modelled by 8 cubic, periodic and stoichiometric cells of 180 atoms, with no surface and no hydrogen of their own. A learned potential cooled each from a melt, at 10 K/ps from 1,900 to 700 K, at no pressure. r²SCAN relaxed the cells to zero pressure, though a cube keeps a shear stress of about 1 GPa, and aged them: it put a vacancy (neutral, and +2) or a proton at each O, or a hydride beside each metal atom, relaxed, undid that and relaxed again, and kept any form that was over 0.04 eV lower with no O–O or metal–metal bond. A wider search can still find lower ones. A sputtered or ALD film isn't made so, and its structure may differ.", "known_errors": "An initial-state shift can have the wrong sign beside a defect: in our first 450 or so defects, r²SCAN's hole added 0.4 to 1.0 eV at a hydroxyl, and took 0.3 to 1.0 eV from a metal with trapped electrons, 0.2 ± 0.1 from a hydride's metal and 0.1 ± 0.2 from an O beside a vacancy. Beside a charged defect that was alone, with no free carriers, the shifts would be roughly 0.2 eV higher for each positive charge and lower for each negative one, which can be 100% of them, and that isn't added. The few drawn atoms leave the zero of the shifts with a hole unsure by about 0.04 eV, or 8% of a shift of 0.5 eV. In five defects' cells, a cutoff of 600 eV or four k-points moved r²SCAN's shifts by at most 0.01 eV, or 2% of their mean size. Between gases, such shifts were within about 5% of those of PySCF with all electrons, though each metal had only two or three gases. No larger cell was tried, and no second code has repeated a film.", "lab_check": "Against hydroxyls' measured O 1s shifts in eight crystalline hydroxides and oxyhydroxides, r²SCAN's were 14% (0.16 eV) off on average, mostly too small, which passes our bar of 25%. LAK's and HSE06's were 12% off. In amorphous InGaZnO₄, ZnGa₂O₄ and ZnAl₂O₄, seven separations of O 1s from a metal's line, less the same in that metal's own oxide, were 92% (0.23 eV) off in r²SCAN, which misses that bar, though the sources themselves scatter by 0.1 to 0.3 eV. The shifts of metal–metal bonds in GaSe and InSe had the right sign and were 33% too small, but are too few for a test. No shift at a vacancy or a hydride was checked.", "series": "XPS shifts: added H atoms in amorphous Ga₂O₃", "cell": {"name": "cell 5, site 116", "atoms_with_no_defect": "Ga72 O108", "side_Å": 12.87, "film's_density_g/cm³": 5.26}, "charge": "+1", "hydrogen_is": "a hydroxyl", "atoms_within_4_Å_of_the_defect_or_described_below,_by_their_numbers_in_this_cell,_xyz_in_Å": "H 180: 0.00 0.00 0.00; O 178: -0.31 0.92 0.29; O 138: 0.48 -1.55 -0.04; Ga 15: 1.06 1.78 1.21; Ga 35: -1.84 0.59 1.46; O 90: 1.85 0.00 1.78; Ga 0: 0.68 -1.61 1.96; Ga 9: 1.20 -1.55 -1.81; O 116: -0.98 -0.92 2.40; O 173: 0.27 -0.31 -2.89; O 148: 2.66 -0.42 -1.22; O 96: -3.19 -0.51 0.65; Ga 61: 3.30 -0.49 0.49; Ga 3: -2.78 -2.11 -0.11; O 134: -2.85 2.02 0.68; Ga 25: 0.11 -3.56 0.04; O 162: 2.45 2.65 0.40; Ga 36: 0.70 1.43 -3.35; O 72: 0.03 -3.28 -1.84; O 125: -1.63 -3.33 0.64; O 156: 0.36 2.76 2.54; O 104: -3.06 0.45 -2.27; O 145: 2.18 2.04 -2.42; O 133: 1.24 -3.35 1.58; O 141: -2.70 -2.10 -1.91; O 140: -1.93 1.58 3.04", "atoms": [{"line": "O 1s of atom 178", "is": "a hydroxyl's O", "neighbours_(and_how_many_O_each_metal_has)": "Ga at 1.86 Å (4 O), Ga at 1.95 Å (5 O); H at 1.009 Å", "from_the_defect_Å": 1.01, "in_the_perfect_film": "Ga at 1.76 Å (4 O), Ga at 1.83 Å (5 O)", "moved_from_there_Å": 0.13, "initial-state_shift_in_r²SCAN_eV": 0.99, "of_which_the_change_from_the_perfect_film_eV": 2.08, "shift_with_the_hole_eV": {"r²SCAN": 1.43, "LAK": 1.54, "HSE06": 1.47}}, {"line": "Ga 2p of atom 15", "is": "the most changed metal within 4 Å", "neighbours": "O at 1.79, 1.83, 1.86 and 2.03 Å; nearest metal Ga at 3.07 Å", "from_the_defect_Å": 2.4, "in_the_perfect_film": "O at 1.76, 1.82, 1.86 and 2.14 Å; nearest metal Ga at 2.94 Å", "moved_from_there_Å": 0.11, "initial-state_shift_in_r²SCAN_eV": 0.76, "of_which_the_change_from_the_perfect_film_eV": 0.73, "shift_with_the_hole_eV": {"r²SCAN": 0.78, "LAK": 0.79, "HSE06": 0.81}}], "other_atoms_within_4_Å": {"columns": "the atom (and its neighbours), its distance from the defect in Å, its initial-state shift in r²SCAN, and the change in that from the perfect film, in eV", "rows": ["O 138 (Ga3) 1.62 -0.39 0.20", "Ga 35 (5 O) 2.42 -0.11 0.57", "O 90 (Ga4) 2.57 1.63 0.32", "Ga 0 (5 O) 2.62 0.71 0.28", "Ga 9 (5 O) 2.67 0.20 0.14", "O 116 (Ga3) 2.75 0.37 0.22", "O 173 (Ga3) 2.92 0.51 0.02", "O 148 (Ga3) 2.95 0.33 0.13", "O 96 (Ga3) 3.29 0.16 0.11", "Ga 61 (4 O) 3.37 0.64 0.15", "Ga 3 (4 O) 3.49 -0.03 0.04", "O 134 (Ga3) 3.56 -0.44 0.29", "Ga 25 (5 O) 3.57 -0.08 0.17", "O 162 (Ga3) 3.63 0.73 0.18", "Ga 36 (4 O) 3.71 0.27 0.01", "O 72 (Ga4) 3.76 0.04 0.25", "O 125 (Ga3) 3.76 -0.10 0.08", "O 156 (Ga3) 3.76 -0.17 0.22", "O 104 (Ga3) 3.84 0.05 0.03", "O 145 (Ga3) 3.85 0.38 0.01", "O 133 (Ga3) 3.90 0.20 0.35", "O 141 (Ga3) 3.91 0.12 0.06", "O 140 (Ga3) 3.93 -0.60 0.17"]}, "initial-state_shifts_in_r²SCAN_of_the_cell's_107_O_other_than_a_hydroxyl's": {"mean_change_from_the_perfect_film_of_the_16_within_4_Å_eV": 0.17, "greatest_eV": {"here": 1.63, "at_the_same_sites_in_the_perfect_film": 1.3}, "number_over_+0.8_eV": {"here": 1, "at_the_same_sites_in_the_perfect_film": 1}}, "rough_addition_to_the_shifts_beside_the_defect_if_it_were_alone,_with_no_background_or_free_carriers,_as_a_point_charge_in_the_film's_calculated_static_permittivity_eV": 0.23, "mean_seconds_for_one_hole_on_16_vCPUs,_with_the_last_two_starting_from_r²SCAN's_orbitals": {"the start in PBEsol": 316, "r²SCAN": 380, "LAK": 548, "HSE06": 3067}, "run_times": ["r²SCAN ground state, with core levels and field gradients, in VASP, 2 runs (180 to 181 atoms): 621 to 764 s each on 16 vCPUs (AMD EPYC, Intel Xeon).", "single points with a core hole in r²SCAN, then LAK, then HSE06, in VASP, 2 runs (181 atoms): 3,517 to 5,109 s each on 16 vCPUs (AMD EPYC, Intel Xeon).", "LAK ground state, with core levels and field gradients, in VASP (181 atoms): 733 s on 16 vCPUs (AMD EPYC).", "HSE06 ground state, with core levels and field gradients, in VASP (181 atoms): 4,438 s on 16 vCPUs (Intel Xeon)."]}